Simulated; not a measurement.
{"material": "Ta₃B₄ on GaN(10-10)", "family": "contacts to nitride semiconductors", "design": {"semiconductor": "GaN", "face": "(10-10)", "contact": "Ta3B4"}, "name": "Ta₃B₄ on GaN(10-10)", "semiconductor": "GaN", "semiconductor_face": "(10-10)", "contact": "Ta3B4", "contact_structure": "relaxed from COD 1511517", "contact_space_group": "Immm", "spin": "none, so any magnetic order is left out", "terminating_element": null, "segregated_element": null, "method": "Periodic cells of alternating semiconductor and contact, each with two interfaces and its own orientation of the contact, which takes the strain. The learned potential PET-MAD chose each cell's endings and arrangement. Our DFT code then relaxed all but the semiconductor's middle in r²SCAN (PAW, 480 eV). A barrier joins r²SCAN's Fermi level to the bulk's HSE06 band edges through the electrostatic potential in that middle, with spin–orbit coupling in the valence edge. It and the interface energy are means of the cell's two interfaces. The interface energy is against the bulk semiconductor and the strained contact, whose strain energy is the learned potential's, at the chemical potentials given, which are in the middle of any range that is left free, and against the pure element for any added atoms. That with no reservoir has each cell at the potentials that favour it least, of those that the two crystals allow. A relaxation has settled once its forces are under 0.12 eV/Å and the next step promises under 0.03 eV, or once they are under 0.35 eV/Å and two steps have gained under 0.03 eV.", "check_against_measurements": {"summary": "This method failed its comparison with measurements on such contacts. Against published electron barriers of 13 contacts on GaN and AlN, it was 1.16 eV off (root mean square), though studies of n-type and p-type layers differ by more than that among themselves. Within one study, the difference between two contacts was 1.00 eV off, which is worse than the 0.42 eV of predicting none. AlGaN₂, BN, most compounds and interface energies are unchecked. That comparison came before the search was made to favour stoichiometric faces, and a rerun of most of its cases was still worse than predicting none. The calculated gaps of GaN and AlN are 3.15 and 5.61 eV, against a measured 3.43 (Liu et al., MRS Proceedings) and 6.02 (Physical Review B 82, 075208, 2010). So these values are this method's, and aren't known to be a real contact's.", "properties": {}}, "notes": ["with one cell, the barrier is that of the arrangement found, and another search could give a different one", "every interface is clean and at 0 K; the search lets the outer 3 to 4 Å of each crystal mix, which for a reactive metal can take up most or all of the contact, as that may be only 11 Å thick", "the search is short and can miss the lowest arrangement, and the barriers have no image lowering or band bending", "the k-mesh is shifted to leave out the zone's centre, so states at a band's very edge aren't sampled; a negative barrier means that the Fermi level lies in the band, and its size is rough", "VASP supplied the band edges' small steps from the k-mesh to the true extrema, and the spin–orbit shift", "in choosing the cells, any more or less N than a stoichiometric face has was priced at whichever end of the semiconductor's range of chemical potentials favours it least"], "electron_barrier_eV": 0.85, "hole_barrier_eV": 2.3, "hse06_band_gap_eV": 3.15, "interface_energy_J_per_m2": 2.0, "interface_energy_with_no_reservoir_J_per_m2": 2.44, "values_are": "means over the cells", "cells_without_a_result": 0, "barrier_standard_error_eV": 0.27, "barrier_standard_error_is": "from the 0.27 eV by which such a contact's cells usually scatter", "chemical_potentials_against_the_elements_eV": {"Ga": -0.65, "N": -0.65, "Ta": -0.96, "B": -0.72}, "cells": [{"contact_face": "(001)", "contact_strains_percent": [5.4, 1.8], "area_angstrom2": 66.2, "formula": "B51Ga64N64Ta42", "electron_barrier_eV": 0.85, "hole_barrier_eV": 2.3, "interface_energy_J_per_m2": 2.0, "rough_electron_barriers_at_the_semiconductors_upper_and_lower_faces_from_the_field_in_its_middle_eV": [1.06, 0.64], "k_mesh": [4, 4, 1], "largest_force_eV_per_angstrom": 0.116, "relaxation_settled": true, "thickest_mixed_layer_angstrom": 0.0, "contact_atoms": 93, "contact_atoms_over_3.6_angstrom_from_the_semiconductors": 64, "structure_from_the_learned_potential": {"lattice_angstrom": [[6.377, 0.0, 0.0], [0.0, 10.388, 0.0], [1.233, -3.952, 38.136]], "species": ["Ta", "Ta", "Ta", "Ta", "Ta", "Ta", "B", "B", "B", "B", "B", "B", "B", "B", "B", "B", "B", "B", "Ta", "Ta", "Ta", "Ta", "Ta", "Ta", "B", "B", "Ga", "Ga", "N", "N", "N", "N", "Ga", "Ga", "Ga", "Ga", "N", "N", "N", "N", "Ga", "Ga", "N", "N", "Ga", "Ga", "N", "N", "Ga", "Ga", "Ga", "Ga", "N", "N", "Ga", "Ga", "N", "N", "N", "N", "N", "N", "Ga", "Ga", "Ga", "Ga", "Ga", "N", "Ga", "N", "Ga", "N", "Ga", "N", "Ga", "N", "Ga", "N", "Ga", "N", "Ga", "N", "Ga", "N", "Ga", "N", "Ga", "N", "Ga", "N", "Ga", "N", "Ga", "N", "Ga", "N", "Ga", "N", "Ga", "N", "Ga", "N", "Ga", "N", "Ga", "N", "Ga", "N", "Ga", "N", "Ga", "N", "Ga", "N", "Ga", "N", "Ga", "N", "Ga", "N", "Ga", "N", "Ga", "N", "Ga", "N", "Ga", "N", "Ga", "N", "Ga", "Ga", "N", "N", "Ga", "Ga", "N", "N", "Ga", "N", "N", "Ga", "N", "N", "Ga", "Ga", "Ga", "Ga", "Ga", "N", "N", "Ga", "N", "N", "B", "Ta", "Ta", "Ta", "Ta", "Ta", "Ta", "B", "B", "B", "B", "B", "B", "B", "B", "B", "B", "B", "B", "Ta", "Ta", "Ta", "Ta", "Ta", "Ta", "Ta", "Ta", "Ta", "Ta", "Ta", "Ta", "B", "B", "B", "B", "B", "B", "B", "B", "B", "B", "B", "B", "Ta", "Ta", "Ta", "Ta", "Ta", "Ta", "B", "B", "B", "B", "B", "B", "B", "B", "B", "B", "B", "B", "Ta", "Ta", "Ta", "Ta", "Ta", "Ta"], "cartesian_positions_angstrom": [[1.591, 8.539, -16.218], [4.78, 8.539, -16.218], [4.779, 1.703, -16.091], [1.591, 1.703, -16.091], [1.59, 5.075, -16.038], [4.778, 5.076, -16.038], [3.185, 10.301, -15.566], [6.373, 10.301, -15.566], [6.372, 6.825, -15.468], [3.184, 6.825, -15.468], [3.182, 3.369, -15.21], [6.371, 3.369, -15.21], [4.78, 10.269, -14.599], [1.592, 10.269, -14.599], [1.591, 6.877, -14.501], [4.78, 6.877, -14.501], [4.776, 3.351, -14.287], [1.587, 3.351, -14.287], [3.188, 8.597, -13.814], [6.376, 8.597, -13.814], [3.189, 1.358, -13.516], [6.377, 1.358, -13.516], [3.186, 5.363, -13.398], [6.375, 5.363, -13.398], [1.596, 10.077, -12.863], [4.784, 10.077, -12.863], [4.788, 3.077, -11.986], [1.599, 3.076, -11.985], [4.782, 5.54, -11.947], [1.594, 5.54, -11.947], [4.781, 0.811, -11.948], [1.593, 0.811, -11.948], [4.781, 7.599, -11.904], [1.593, 7.599, -11.904], [4.781, 10.383, -10.136], [1.592, 10.383, -10.135], [4.782, 8.402, -10.11], [1.594, 8.403, -10.11], [4.78, 3.233, -10.091], [1.592, 3.233, -10.091], [1.594, 5.187, -10.041], [4.782, 5.187, -10.04], [3.187, 0.612, -9.22], [-0.002, 0.612, -9.22], [6.375, 2.561, -9.2], [3.187, 2.561, -9.2], [3.188, 5.84, -9.175], [6.376, 5.84, -9.175], [6.377, 7.797, -9.17], [3.188, 7.797, -9.17], [3.188, 10.379, -7.348], [6.376, 10.379, -7.348], [3.188, 3.224, -7.374], [6.376, 3.224, -7.374], [3.188, 5.183, -7.327], [6.377, 5.183, -7.327], [3.188, 8.428, -7.345], [6.376, 8.428, -7.345], [1.593, 0.636, -6.447], [4.782, 0.636, -6.447], [1.594, 5.828, -6.432], [4.782, 5.828, -6.432], [4.783, 2.59, -6.435], [1.594, 2.59, -6.435], [4.782, 7.785, -6.424], [1.594, 7.785, -6.424], [4.783, 0.002, -4.591], [4.782, 8.434, -4.599], [4.783, 5.192, -4.584], [4.782, 3.237, -4.607], [1.594, 0.002, -4.591], [1.594, 8.434, -4.599], [1.594, 5.192, -4.584], [1.594, 3.237, -4.607], [3.188, 7.792, -3.682], [3.188, 5.836, -3.682], [3.188, 2.599, -3.682], [3.188, 0.642, -3.682], [6.377, 7.792, -3.682], [6.377, 5.836, -3.682], [6.377, 2.599, -3.682], [6.377, 0.642, -3.682], [6.377, 0.002, -1.841], [6.377, 8.433, -1.841], [6.377, 5.196, -1.841], [6.377, 3.239, -1.841], [3.188, 0.002, -1.841], [3.188, 8.433, -1.841], [3.188, 5.196, -1.841], [3.188, 3.239, -1.841], [4.783, 7.792, -0.92], [4.783, 5.836, -0.92], [4.783, 2.599, -0.92], [4.783, 0.642, -0.92], [1.594, 7.792, -0.92], [1.594, 5.836, -0.92], [1.594, 2.599, -0.92], [1.594, 0.642, -0.92], [1.594, 0.002, 0.92], [1.594, 8.433, 0.92], [1.594, 5.196, 0.92], [1.594, 3.239, 0.92], [4.783, 0.002, 0.92], [4.783, 8.433, 0.92], [4.783, 5.196, 0.92], [4.783, 3.239, 0.92], [6.377, 7.792, 1.841], [6.377, 5.836, 1.841], [6.377, 2.599, 1.841], [6.377, 0.642, 1.841], [3.188, 7.792, 1.841], [3.188, 5.836, 1.841], [3.188, 2.599, 1.841], [3.188, 0.642, 1.841], [3.188, 0.002, 3.682], [3.188, 8.433, 3.682], [3.188, 5.196, 3.682], [3.188, 3.239, 3.682], [6.377, 0.002, 3.682], [6.377, 8.433, 3.682], [6.377, 5.196, 3.682], [6.377, 3.239, 3.682], [1.585, 7.779, 4.565], [1.586, 5.825, 4.606], [1.61, 2.612, 4.615], [1.586, 0.656, 4.59], [4.778, 7.778, 4.566], [4.774, 5.823, 4.609], [4.812, 2.613, 4.623], [4.776, 0.658, 4.593], [1.541, 10.408, 6.406], [4.741, 10.414, 6.41], [4.73, 8.472, 6.393], [1.525, 8.467, 6.394], [1.572, 5.172, 6.446], [4.76, 5.164, 6.451], [1.749, 3.223, 6.498], [4.976, 3.218, 6.521], [3.129, 7.835, 7.228], [3.141, 5.893, 7.288], [6.331, 5.895, 7.291], [6.315, 7.831, 7.266], [3.129, 0.576, 7.357], [6.327, 0.608, 7.376], [3.396, 2.544, 7.428], [0.253, 2.55, 7.548], [2.941, 10.179, 9.163], [6.097, 10.232, 9.179], [6.07, 5.806, 9.196], [2.914, 8.148, 9.168], [6.099, 8.2, 9.176], [2.905, 5.96, 9.216], [4.024, 2.824, 9.288], [1.288, 2.809, 9.372], [2.687, 2.835, 9.902], [4.484, 8.105, 10.672], [1.264, 8.105, 10.675], [4.399, 4.425, 10.806], [4.407, 1.279, 10.844], [1.205, 4.453, 10.848], [1.202, 1.25, 10.885], [6.03, 6.352, 11.616], [2.837, 6.334, 11.631], [2.834, 9.819, 11.659], [6.026, 9.804, 11.664], [2.783, 2.863, 11.745], [5.972, 2.868, 11.752], [4.429, 6.354, 12.543], [1.236, 6.363, 12.556], [4.427, 9.792, 12.58], [1.235, 9.782, 12.598], [4.393, 2.875, 12.691], [1.209, 2.873, 12.695], [2.84, 8.07, 13.293], [6.024, 8.069, 13.304], [6.003, 4.66, 13.321], [2.82, 4.657, 13.323], [2.82, 1.099, 13.345], [6.002, 1.1, 13.347], [4.412, 2.875, 15.152], [4.418, 9.797, 15.144], [4.419, 6.359, 15.133], [1.223, 2.875, 15.15], [1.23, 9.798, 15.144], [1.231, 6.358, 15.133], [6.008, 1.137, 15.835], [6.012, 8.081, 15.82], [6.009, 4.614, 15.819], [2.82, 1.137, 15.834], [2.824, 8.081, 15.818], [2.82, 4.614, 15.819], [4.414, 1.133, 16.797], [4.416, 8.084, 16.789], [4.415, 4.616, 16.775], [1.226, 1.134, 16.797], [1.228, 8.084, 16.789], [1.226, 4.615, 16.775], [2.822, 9.804, 17.687], [2.822, 6.36, 17.654], [2.82, 2.86, 17.664], [6.01, 9.805, 17.687], [6.011, 6.36, 17.654], [6.009, 2.859, 17.666], [4.416, 1.128, 18.568], [4.417, 8.098, 18.56], [4.417, 4.608, 18.528], [1.228, 1.128, 18.568], [1.229, 8.098, 18.559], [1.228, 4.608, 18.528], [2.823, 1.138, 19.544], [2.824, 8.09, 19.532], [2.823, 4.61, 19.475], [6.012, 1.138, 19.544], [6.012, 8.09, 19.531], [6.012, 4.61, 19.475], [4.418, 9.81, 20.253], [4.42, 6.356, 20.16], [4.419, 2.864, 20.179], [1.23, 9.81, 20.253], [1.231, 6.356, 20.16], [1.231, 2.864, 20.179]]}, "structure_relaxed_in_r2scan": {"lattice_angstrom": [[6.377, 0.0, 0.0], [0.0, 10.388, 0.0], [1.221, -3.969, 38.175]], "species": ["Ta", "Ta", "Ta", "Ta", "Ta", "Ta", "B", "B", "B", "B", "B", "B", "B", "B", "B", "B", "B", "B", "Ta", "Ta", "Ta", "Ta", "Ta", "Ta", "B", "B", "Ga", "Ga", "N", "N", "N", "N", "Ga", "Ga", "Ga", "Ga", "N", "N", "N", "N", "Ga", "Ga", "N", "N", "Ga", "Ga", "N", "N", "Ga", "Ga", "Ga", "Ga", "N", "N", "Ga", "Ga", "N", "N", "N", "N", "N", "N", "Ga", "Ga", "Ga", "Ga", "Ga", "N", "Ga", "N", "Ga", "N", "Ga", "N", "Ga", "N", "Ga", "N", "Ga", "N", "Ga", "N", "Ga", "N", "Ga", "N", "Ga", "N", "Ga", "N", "Ga", "N", "Ga", "N", "Ga", "N", "Ga", "N", "Ga", "N", "Ga", "N", "Ga", "N", "Ga", "N", "Ga", "N", "Ga", "N", "Ga", "N", "Ga", "N", "Ga", "N", "Ga", "N", "Ga", "N", "Ga", "N", "Ga", "N", "Ga", "N", "Ga", "N", "Ga", "N", "Ga", "Ga", "N", "N", "Ga", "Ga", "N", "N", "Ga", "N", "N", "Ga", "N", "N", "Ga", "Ga", "Ga", "Ga", "Ga", "N", "N", "Ga", "N", "N", "B", "Ta", "Ta", "Ta", "Ta", "Ta", "Ta", "B", "B", "B", "B", "B", "B", "B", "B", "B", "B", "B", "B", "Ta", "Ta", "Ta", "Ta", "Ta", "Ta", "Ta", "Ta", "Ta", "Ta", "Ta", "Ta", "B", "B", "B", "B", "B", "B", "B", "B", "B", "B", "B", "B", "Ta", "Ta", "Ta", "Ta", "Ta", "Ta", "B", "B", "B", "B", "B", "B", "B", "B", "B", "B", "B", "B", "Ta", "Ta", "Ta", "Ta", "Ta", "Ta"], "cartesian_positions_angstrom": [[1.592, 8.531, -16.224], [4.781, 8.532, -16.223], [4.78, 1.697, -16.142], [1.593, 1.696, -16.142], [1.593, 5.098, -16.085], [4.782, 5.096, -16.084], [3.186, 10.314, -15.569], [6.376, 10.314, -15.57], [6.376, 6.83, -15.468], [3.187, 6.83, -15.468], [3.187, 3.356, -15.224], [6.376, 3.356, -15.225], [4.781, 10.273, -14.596], [1.593, 10.272, -14.596], [1.593, 6.873, -14.505], [4.782, 6.872, -14.504], [4.781, 3.386, -14.332], [1.592, 3.386, -14.333], [3.187, 8.589, -13.836], [6.375, 8.589, -13.835], [3.187, 1.398, -13.515], [6.377, 1.399, -13.516], [3.187, 5.318, -13.438], [6.375, 5.32, -13.437], [1.593, 10.073, -12.86], [4.783, 10.074, -12.86], [4.782, 3.077, -11.985], [1.593, 3.078, -11.985], [4.782, 5.505, -11.978], [1.594, 5.505, -11.978], [4.782, 0.811, -11.955], [1.593, 0.81, -11.954], [4.78, 7.624, -11.9], [1.593, 7.626, -11.899], [4.782, 10.392, -10.138], [1.593, 10.392, -10.138], [4.782, 8.418, -10.085], [1.593, 8.419, -10.084], [4.782, 3.25, -10.063], [1.593, 3.25, -10.062], [1.594, 5.192, -10.055], [4.782, 5.191, -10.054], [3.188, 0.624, -9.215], [-0.001, 0.624, -9.215], [6.376, 2.573, -9.199], [3.188, 2.573, -9.199], [3.188, 5.854, -9.183], [6.376, 5.854, -9.183], [6.376, 7.81, -9.17], [3.188, 7.81, -9.17], [3.188, 10.384, -7.356], [6.376, 10.384, -7.356], [3.188, 3.232, -7.362], [6.376, 3.232, -7.361], [3.188, 5.189, -7.342], [6.376, 5.189, -7.342], [3.188, 8.434, -7.333], [6.376, 8.434, -7.333], [1.594, 0.642, -6.446], [4.782, 0.642, -6.446], [1.594, 5.833, -6.435], [4.782, 5.833, -6.435], [4.782, 2.596, -6.438], [1.594, 2.596, -6.438], [4.782, 7.791, -6.425], [1.594, 7.791, -6.425], [4.782, 0.002, -4.598], [4.783, 8.434, -4.594], [4.783, 5.193, -4.592], [4.783, 3.238, -4.602], [1.594, 0.002, -4.598], [1.594, 8.434, -4.594], [1.594, 5.193, -4.592], [1.594, 3.238, -4.602], [3.188, 7.792, -3.682], [3.188, 5.836, -3.682], [3.188, 2.599, -3.682], [3.188, 0.642, -3.682], [6.377, 7.792, -3.682], [6.377, 5.836, -3.682], [6.377, 2.599, -3.682], [6.377, 0.642, -3.682], [6.377, 0.002, -1.841], [6.377, 8.433, -1.841], [6.377, 5.196, -1.841], [6.377, 3.239, -1.841], [3.188, 0.002, -1.841], [3.188, 8.433, -1.841], [3.188, 5.196, -1.841], [3.188, 3.239, -1.841], [4.783, 7.792, -0.92], [4.783, 5.836, -0.92], [4.783, 2.599, -0.92], [4.783, 0.642, -0.92], [1.594, 7.792, -0.92], [1.594, 5.836, -0.92], [1.594, 2.599, -0.92], [1.594, 0.642, -0.92], [1.594, 0.002, 0.92], [1.594, 8.433, 0.92], [1.594, 5.196, 0.92], [1.594, 3.239, 0.92], [4.783, 0.002, 0.92], [4.783, 8.433, 0.92], [4.783, 5.196, 0.92], [4.783, 3.239, 0.92], [6.377, 7.792, 1.841], [6.377, 5.836, 1.841], [6.377, 2.599, 1.841], [6.377, 0.642, 1.841], [3.188, 7.792, 1.841], [3.188, 5.836, 1.841], [3.188, 2.599, 1.841], [3.188, 0.642, 1.841], [3.188, 0.002, 3.682], [3.188, 8.433, 3.682], [3.188, 5.196, 3.682], [3.188, 3.239, 3.682], [6.377, 0.002, 3.682], [6.377, 8.433, 3.682], [6.377, 5.196, 3.682], [6.377, 3.239, 3.682], [1.584, 7.778, 4.578], [1.588, 5.827, 4.596], [1.61, 2.61, 4.619], [1.587, 0.655, 4.578], [4.777, 7.778, 4.579], [4.774, 5.825, 4.6], [4.813, 2.612, 4.629], [4.776, 0.656, 4.583], [1.552, 10.41, 6.404], [4.752, 10.417, 6.412], [4.732, 8.471, 6.401], [1.528, 8.467, 6.402], [1.58, 5.171, 6.445], [4.763, 5.164, 6.452], [1.76, 3.224, 6.478], [4.981, 3.221, 6.503], [3.13, 7.828, 7.24], [3.15, 5.893, 7.285], [6.342, 5.893, 7.273], [6.314, 7.826, 7.282], [3.14, 0.585, 7.337], [6.341, 0.614, 7.349], [3.407, 2.54, 7.415], [0.27, 2.55, 7.546], [2.926, 10.213, 9.163], [6.093, 10.271, 9.171], [6.073, 5.756, 9.178], [2.912, 8.155, 9.192], [6.089, 8.207, 9.201], [2.888, 5.948, 9.226], [4.003, 2.836, 9.268], [1.282, 2.803, 9.334], [2.667, 2.852, 9.845], [4.465, 8.114, 10.684], [1.247, 8.121, 10.686], [4.391, 4.439, 10.826], [4.394, 1.278, 10.86], [1.208, 4.472, 10.879], [1.21, 1.241, 10.906], [6.016, 6.352, 11.653], [2.825, 6.339, 11.662], [2.824, 9.809, 11.69], [6.014, 9.806, 11.695], [2.774, 2.872, 11.712], [5.971, 2.874, 11.734], [4.419, 6.347, 12.577], [1.226, 6.357, 12.594], [4.418, 9.804, 12.612], [1.225, 9.794, 12.632], [4.391, 2.876, 12.668], [1.202, 2.871, 12.678], [2.83, 8.074, 13.316], [6.017, 8.072, 13.326], [5.994, 4.626, 13.337], [2.81, 4.642, 13.334], [2.81, 1.117, 13.351], [5.992, 1.141, 13.357], [4.4, 2.868, 15.171], [4.409, 9.788, 15.162], [4.408, 6.36, 15.154], [1.217, 2.869, 15.17], [1.217, 9.789, 15.163], [1.216, 6.359, 15.156], [6.0, 1.137, 15.839], [6.002, 8.079, 15.83], [6.0, 4.613, 15.822], [2.812, 1.134, 15.833], [2.814, 8.079, 15.829], [2.811, 4.615, 15.816], [4.406, 1.135, 16.805], [4.409, 8.073, 16.808], [4.406, 4.618, 16.786], [1.22, 1.137, 16.806], [1.219, 8.073, 16.808], [1.22, 4.616, 16.786], [2.814, 9.797, 17.695], [2.813, 6.36, 17.673], [2.812, 2.864, 17.682], [6.003, 9.796, 17.697], [6.003, 6.359, 17.674], [5.999, 2.864, 17.679], [4.408, 1.13, 18.584], [4.408, 8.089, 18.576], [4.408, 4.605, 18.554], [1.22, 1.13, 18.584], [1.22, 8.089, 18.576], [1.219, 4.603, 18.554], [2.814, 1.128, 19.562], [2.814, 8.082, 19.548], [2.814, 4.61, 19.504], [6.002, 1.127, 19.562], [6.002, 8.081, 19.546], [6.002, 4.611, 19.505], [4.408, 9.804, 20.266], [4.407, 6.351, 20.187], [4.408, 2.862, 20.194], [1.22, 9.804, 20.266], [1.221, 6.352, 20.188], [1.218, 2.863, 20.194]]}}], "notes_on_the_results": {"notes": ["the search could add or remove atoms at the chemical potentials given, as if from a reservoir, and the interface energy includes what that gained; had the two crystals been their only source, with pure elements left over, the same cells would give 2.44 J/m², or less if those elements reacted in turn"]}, "run_times": ["structure search with the learned potential PET-MAD (221 atoms): 1,648 s on 16 vCPUs (AMD EPYC).", "r²SCAN relaxation in our DFT code (221 atoms): 211 s on 16 vCPUs (AMD EPYC).", "r²SCAN single point in our DFT code (221 atoms): 1,493 s on 16 vCPUs (AMD EPYC)."]}